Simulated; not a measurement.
{"property": "binding energies and charge levels of a defect pair", "host": "silicon", "formula": "Si", "space_group": "Fd-3m", "defect": "Al on a site of Si next to Zn on a site of Si", "symbol": "Al_Si–Zn_Si", "method": "The defects' values and the gaps are calculated by DFT, and not measured. The main ones are the hybrid HSE06's, with r²SCAN's beside them where those were obtained. The program is the DFT code, a plane-wave PAW code, at 420 eV, with one mean-value k-point in each supercell. In every functional the cell is held at r²SCAN's lattice, and the host's sites and the distances between them are r²SCAN's. At each charge r²SCAN relaxed many starts in the small cell (sites, bonds made or broken, spins and random moves), and the best of those in the main cell. HSE06 then relaxed the best few at the charges that might be stable, with further starts where a carrier might settle on one atom. In the main cell the lowest states' energies add r²SCAN's change from that k-point to a 2×2×2 mesh. Charged cells have Kumagai and Oba's correction (Phys. Rev. B 89, 195205), by our own code, with the static permittivity. Band edges are the perfect crystal's in the same functional, a hybrid's from a coarse mesh plus r²SCAN's change to a fine one, and they aren't shifted to the measured gap. As a check of the size, r²SCAN's lowest structures were relaxed again in the large cell. There is no spin–orbit coupling, dispersion term or vibrational energy. Each run's spin is collinear and fixed. Open shells with no net spin were tried only on dangling bonds in a covalent crystal, or where some moments had turned over by themselves. Holes on separate anions were mostly tried only with parallel spins, so their net spin is undecided.", "known_error": "Against 60 measured levels of pairs, most of them in Si and none a deep one in an oxide, this method's HSE06 missed by 0.09 eV on average and by at most 0.42, so close levels or spins may be in the wrong order, and 14 of the 60 came out metastable or at or beyond a band's edge. Against 18 measured binding energies HSE06 missed by 0.21 eV on average and by at most 0.74, nearly always binding too strongly. Other functionals' values weren't checked against measurements. Levels in wide-gap oxides and nitrides are probably less sure, since they move with the share of exact exchange. The large cell moved about 95% of r²SCAN's levels and bindings by 0.09 eV or less, though it tends to move a layered host's further. Searching 61 defects again, with three times the random moves, found a lower state in HSE06 for 5 of them, by 0.2 to 0.5 eV, and at 7 of 183 stable charges.", "definitions": "The two parts are nearest neighbours of their kinds of site, and an interstitial lies beside its partner or on an atom beside it. A binding energy is the separate parts' energy less the pair's, so it's positive where they attract. At a fixed charge the parts share it in the cheapest way that their counted states allow, which may leave a hole (h⁺) or an electron (e⁻) to the crystal. At a given Fermi level each has its own stable charge, and electrons come and go at that level. A neutral defect is the lowest of its neutral state and its charged ones with their carriers given to the crystal, at the band's edge or self-trapped. Each charge has the lowest sites, shape and spin that were found for it, so a level may join states on unlike sites. Levels are thermodynamic. Stable charges, structures and unlabelled values are HSE06's. A level at or just beyond an edge is of a localised state, and may lie inside the real gap, above all where HSE06's is too narrow. Another functional's values are for the same charges, from its own valence band, and may lie outside its own gap. They're left out where no such state was obtained in it, or its lowest isn't counted. A state isn't counted if a carrier has over 30% of its weight spread on the far half of the atoms, so shallow, hydrogen-like levels are missing, and such a donor or acceptor shows as charged across the gap. Nor is one in which the host breaks down at an extreme charge, by joining its anions with more holes than the parts bring or by further atoms leaving their sites, though most that have a milder charge's shape do count, as do most pairs with v_O at +2. Such states weren't searched in full. A state's energy is its cell's less the perfect cell's, with its electrons exchanged at the valence band's top and no reservoir for its atoms. Its nearest atoms are in Å from its middle. An atom's moment is the spin in its share of the cell, which can be a neighbour's dangling bond's. A small v is a vacancy.", "notes_with_values_in_HSE06_unless_they_name_another_method": ["Some of these results are doubtful; see the notes after them."], "band_gap_eV": {"HSE06": 1.14, "r2SCAN": 0.77}, "binding_energies": {"at_fixed_charge": [{"reaction": "Al_Si(-1) + Zn_Si(+1) → Al_Si–Zn_Si(0)", "binding_eV": {"HSE06": 1.13}}, {"reaction": "Al_Si(-1) + Zn_Si(0) → Al_Si–Zn_Si(-1)", "binding_eV": {"HSE06": 0.92, "r2SCAN": 0.7, "r2SCAN_in_the_large_cell": 0.69}}], "by_fermi_level_in_HSE06": [{"fermi_level": "the valence band's top", "reaction": "Al_Si(-1) + Zn_Si(0) → Al_Si–Zn_Si(0) + e⁻", "binding_eV": {"HSE06": 1.13}}, {"fermi_level": "mid-gap", "reaction": "Al_Si(-1) + Zn_Si(-1) → Al_Si–Zn_Si(-1) + e⁻", "binding_eV": {"HSE06": 0.67}}, {"fermi_level": "the conduction band's bottom", "reaction": "Al_Si(-1) + Zn_Si(-2) → Al_Si–Zn_Si(-1) + 2 e⁻", "binding_eV": {"HSE06": -0.42}}], "between_neutral_defects_in_HSE06": {"binding_eV": {"HSE06": 1.13}, "with_their_carriers_in_the_crystal": ["Al_Si(-1)"]}}, "stable_charges_in_HSE06": [0, -1], "charge_transition_levels": [{"transition": "(0/-1)", "above_valence_band_eV": {"HSE06": 0.21}, "below_conduction_band_in_HSE06_eV": 0.93}], "parts_alone": {"Al_Si": {"stable_charges_in_HSE06": [-1], "charge_transition_levels": []}, "Zn_Si": {"stable_charges_in_HSE06": [0, -1, -2], "charge_transition_levels": [{"transition": "(0/-1)", "above_valence_band_eV": {"HSE06": 0.32, "r2SCAN": 0.18, "r2SCAN_in_the_large_cell": 0.2}, "below_conduction_band_in_HSE06_eV": 0.83}, {"transition": "(-1/-2)", "above_valence_band_eV": {"HSE06": 0.63, "r2SCAN": 0.45, "r2SCAN_in_the_large_cell": 0.46}, "below_conduction_band_in_HSE06_eV": 0.52}], "levels_at_or_just_beyond_an_edge_in_HSE06": [{"transition": "(+1/0)", "above_valence_band_eV": {"HSE06": 0.01, "r2SCAN": -0.06, "r2SCAN_in_the_large_cell": -0.04}, "below_conduction_band_in_HSE06_eV": 1.14}]}}, "states": [{"method": "HSE06, with r²SCAN's change to the finer mesh in its energy", "charge": 0, "stable_for_fermi_levels_eV": [0.0, 0.21], "net_spin_μB": 1, "structure": "One Zn lies 0.34 Å from a 4-fold site of Si, with 3 Si at 2.32 to 2.40 Å and 1 Al at 2.88 Å. One Al lies on a 4-fold site of Si, with 3 Si at 2.40 to 2.41 Å and 1 Zn at 2.88 Å. Those two atoms are 2.88 Å apart. Its largest moments, in μB, are 0.14 on Si, 0.14 on Si and 0.10 on Zn.", "energy_eV": {"HSE06": -2581.526}, "of_which_Kumagai_Oba_correction_eV": 0, "nearest_atoms": ["Zn -0.80 0.84 -0.84", "Al 0.80 -0.84 0.84", "Si 0.83 2.02 -2.02", "Si -2.06 -0.85 -1.98", "Si -2.06 1.98 0.85", "Si -0.77 -2.12 2.13", "Si 2.10 0.75 2.11", "Si 2.10 -2.11 -0.75"]}, {"method": "HSE06, with r²SCAN's change to the finer mesh in its energy", "charge": -1, "stable_for_fermi_levels_eV": [0.21, 1.14], "net_spin_μB": 0, "structure": "One Al lies on a 4-fold site of Si, with 3 Si at 2.40 to 2.41 Å and 1 Zn at 2.85 Å. One Zn lies 0.36 Å from a 4-fold site of Si, with 3 Si at 2.33 to 2.34 Å and 1 Al at 2.85 Å. Those two atoms are 2.85 Å apart.", "energy_eV": {"HSE06": -2581.316}, "of_which_Kumagai_Oba_correction_eV": 0.104, "nearest_atoms": ["Al -0.83 0.81 0.83", "Zn 0.83 -0.81 -0.83", "Si 1.98 0.85 -1.98", "Si -0.86 -1.96 -1.97", "Si 1.97 -1.96 0.86", "Si -2.13 -0.73 2.13", "Si -2.12 2.12 -0.73", "Si 0.73 2.12 2.12"], "next_state_found": {"method": "HSE06", "higher_by_eV": {"HSE06": 0.68}, "net_spin_μB": 2, "structure": "One Zn lies on a 4-fold site of Si, with 3 Si at 2.32 to 2.41 Å and 1 Al at 2.54 Å. One Al lies on a 4-fold site of Si, with 3 Si at 2.41 to 2.42 Å and 1 Zn at 2.54 Å. Those two atoms are 2.54 Å apart. Its largest moments, in μB, are 0.36 on Zn, 0.32 on Al, 0.21 on Si and 0.20 on Si."}}, {"method": "HSE06, with r²SCAN's change to the finer mesh in its energy", "charge": -2, "stable_for_fermi_levels_eV": null, "net_spin_μB": 1, "structure": "One Al lies on a 4-fold site of Si, with 3 Si at 2.42 Å and 1 Zn at 2.55 Å. One Zn lies on a 4-fold site of Si, with 3 Si at 2.33 to 2.34 Å and 1 Al at 2.55 Å. Those two atoms are 2.55 Å apart. Its largest moments, in μB, are 0.31 on Al and 0.22 on Zn.", "energy_eV": {"HSE06": -2580.071}, "of_which_Kumagai_Oba_correction_eV": 0.412}], "search": {"charges_tried": [-5, -4, -3, -2, -1, 0, 1, 2, 3], "r2SCAN_relaxations_in_the_small_cell": 313, "r2SCAN_relaxations_in_the_main_cell": 17, "HSE06_relaxations": 6}, "host_crystal": {"lattice": "relaxed in r²SCAN", "primitive_cell_Å": ["0.0000 2.7221 -2.7221", "-2.7221 -2.7221 0.0000", "0.0000 2.7221 2.7221"], "atoms_Å": ["Si -2.0415 0.6805 -2.0416", "Si -0.6805 2.0416 2.0416"], "static_permittivity_in_r2SCAN_xx_yy_zz": [11.7, 11.7, 11.7], "supercells": {"small": {"atoms": 64, "nearest_image_Å": 10.9}, "main": {"atoms": 216, "nearest_image_Å": 16.3, "matrix": [[-3, -6, -3], [-3, 0, 3], [-3, 0, -3]], "k_point": [0.23, -0.23, -0.25]}, "large": {"atoms": 512, "nearest_image_Å": 21.8}}}, "notes_on_the_results": {"notes_with_values_in_HSE06_unless_they_name_another_method": ["Zn_Si(+1) has another spin within 0.1 eV, so its spin is undecided."]}, "run_times": ["search of many r²SCAN relaxations, four at a time, in the small cell, 13 runs (64 atoms): 233 to 1,303 s each on 16 vCPUs (AMD EPYC).", "r²SCAN relaxation, in the main cell, 21 runs: 70 to 312 s each on 8 vCPUs (AMD EPYC, Intel Xeon).", "HSE06 band edges, in the primitive cell (2 atoms): 7 s on 32 vCPUs (AMD EPYC).", "r²SCAN band edges, in the primitive cell, 2 runs (2 atoms): 6 to 14 s each on 32 vCPUs (AMD EPYC).", "HSE06 relaxation, in the main cell, 7 runs: 7 to 17 s each on one H100.", "r²SCAN single point, in the main cell on 2×2×2 k-points, 13 runs: 87 to 248 s each on 16 vCPUs (AMD EPYC).", "r²SCAN single point, in the main cell, 4 runs: 55 to 126 s each on 8 vCPUs (AMD EPYC).", "r²SCAN relaxation, in the large cell: 113 s on 32 vCPUs (AMD EPYC).", "r²SCAN relaxation, in the large cell, 4 runs: 10 to 17 s each on one H100."]}